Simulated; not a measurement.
{"formula": "Tl3Cr2Cl9", "space_group": "P6_3/mmc", "property": "effective masses", "method": {"name": "r²SCAN+U+rVV10 without spin–orbit coupling or phonons, as the bare bands' conductivity masses, averaged over each edge's carriers at 300 K", "program": "The DFT code and BoltzTraP2 26.3.1"}, "notes": ["A carrier's mass is the harmonic mean over directions.", "The distance to the next band is the least at one k-point, among the states within 0.1 eV of the edge.", "The masses are averaged over magnetic domains.", "The moments are held in their order, which a real crystal may have lost at 300 K. Another order, even of nearly the same energy, can halve or double a heavy mass.", "Values are capped at 50 mₑ. A heavier mass is only rough, and the interpolation's noise can make it far too light.", "These masses can depend strongly on the U, and with the same U two codes differed by a quarter in one of our tests. Real carriers in such a crystal may hop as small polarons, which are left out.", "The remaining notes are on the crystal's structure and ground state.", "In our tests on five chlorides and bromides, the gap in r²SCAN with a U was up to 1.5 eV too narrow.", "r²SCAN+U+rVV10 can choose the wrong magnetic order, or give one to a crystal that really has none."], "caution": "Some of these results are doubtful; see the notes after them.", "values": {"electron_mass_mₑ": 4.5, "electron_masses_by_direction_mₑ": {"in the ab plane": 3.0, "along c": "over 50"}, "electron_density_of_states_mass_mₑ": 6.3, "effective_density_of_conduction_states_at_300_K_per_cm3": 3.9e+20, "distance_to_the_next_conduction_band_of_its_spin_eV": 0.0, "hole_mass_mₑ": 6.7, "hole_masses_by_direction_mₑ": {"in the ab plane": 5.8, "along c": 9.8}, "hole_density_of_states_mass_mₑ": 7.8, "effective_density_of_valence_states_at_300_K_per_cm3": 5.5e+20, "distance_to_the_next_valence_band_of_its_spin_eV": 0.0}, "structure": {"cell": {"a": 6.837, "c": 17.194}, "sites": [["Tl", "2b", 0, 0, 0.25], ["Tl", "4f", "1/3", "2/3", 0.0655], ["Cr", "4f", "1/3", "2/3", 0.6604], ["Cl", "6h", 0.509, 0.018, 0.25], ["Cl", "12k", 0.1718, 0.3436, 0.5876]], "relaxed_in": "r²SCAN+U+rVV10 (U = 1 eV on Cr)", "starting_structure": "a calculated one from the Alexandria database"}, "ground_state": {"method": "r²SCAN+U+rVV10", "program": "dft", "energy_above_hull_meV_per_atom": 0, "magnetic_order": "antiferromagnetic"}, "notes_on_the_results": {"notes": ["Electrons: 3.05 mₑ in the ab plane and 300 along c, with a harmonic mean of 4.55. Their density-of-states mass, with all bands and valleys, is 6.27 mₑ. Two bands of one spin meet at the edge, to within 5 meV.", "HSE06 puts a band edge in another valley, so the masses may differ from these.", "The magnetic cell is twice as large as the crystal's primitive cell. That folds the bands, so the next band can be the same one, brought from another wavevector."], "on_the_method": {"known_error": "We have no test on magnets or on bands as narrow as its electrons' and holes', whose masses depend strongly on the functional and the U, and whose real carriers often hop as small polarons."}}, "run_times": {"this_property": ["r²SCAN+U+rVV10 single point with band energies, 11 runs (56 atoms, 54 k-points, spin-polarised): from 70 s (bands at 12 k-points) to 10 min (bands at 108 k-points) on 16 vCPUs, summing to 50 min.", "BoltzTraP2, band interpolation and Boltzmann transport (56 atoms, 60 bands, 230 irreducible k-points): 6 s on 4 vCPUs (AMD EPYC).", "Together these used 13 vCPU-hours."]}}